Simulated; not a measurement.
{"material": "amorphous La₀.₈Sc₀.₂O₁.₀₉N₀.₂₇ on GaN", "family": "amorphous insulators on GaN and silicon carbide", "design": {"channel": "GaN", "host": "La", "guest": "Sc", "share": 0.2, "nitrogen": 0.2}, "what": "band alignment of amorphous La₀.₈Sc₀.₂O₁.₀₉N₀.₂₇ on GaN(0001)", "method": "The line-up is the mean of 9 stacks in r²SCAN, and the insulator's edges are the median of 5 vibrating cells in dielectric-dependent PBE0. All were quenched with the learned potential PET-MAD. The channel's edges are HSE06's, with spin–orbit coupling. The code is our DFT code, but for the channel's lattice and spin–orbit shift and the permittivity, which are VASP's. The interfaces are abrupt, with no interlayer. A stack has a gap if r²SCAN gives it over 0.3 eV at its one k-point. The others are averaged in, and the barriers are unsound if they are the majority. VASP is version 6.6.1, in our patched build r9 for the channel, and its unpatched build for the permittivity. Stacks and cells of the glass are tested by their structures, with limits of our own, and those that fail are left out of the means. A stack fails if no chain of bonds leads through its insulator, if it holds a molecule of N₂, or if it partly crystallised. A cell of the glass fails for either of the last two reasons, and also counts as partly crystallised if neighbouring cations' bond-order vectors q₆ overlap by over 0.5 on average. One with a bond between two anions is also run in r²SCAN on 2×2×2 k-points, and fails unless it has a gap of at least 0.5 eV there. Any that fail several tests are counted under only one. The method's own check against measurements was made without these tests. The optical permittivity is from r²SCAN in VASP.", "check_against_measurements": {"summary": "Barriers for holes were compared with 18 photoemission values from three groups, mostly of simple oxides on GaN. A change of insulator within one group's values was 0.63 eV off, against 1.03 eV for predicting no change, but among the metal oxides alone it was hardly better than predicting no change. Barriers for electrons failed the same check (1.6 eV off, no better than no change), and oxynitrides, the interface's own dipole and the other properties are unchecked.", "properties": {"barrier for holes": {"bar": "missed, with an error in a change of 0.63 eV, where 0.5 was allowed and predicting no change gives 1.03", "least_change_taken_as_resolved": "0.65 eV"}}, "failed": {"barrier for electrons": "an error in a change of 1.63 eV, against a bar of 0.50 and 1.60 for predicting no change"}}, "known_limit": "Against 12 measured cases on GaN and SiC, ten of this method's conduction edges were within about 0.8 eV, as often high as low. MgO's was about 3 eV too low, and that of an oxide of Al and Ti 1.5 eV too high. So a change in the barrier for electrons between insulators was no better than predicting none.", "caveats": ["By our own rule, a cell is partly crystallised if its cations' strongest Bragg peak is over half a perfect crystal's. Glassy ones have 0.15 to 0.4 of it, and some lie between.", "The hybrid's gaps of these glasses can miss those of real films by about 2 eV either way. Silica's is 9.9 eV against a measured 8.9 (Afanas'ev and Stesmans, 2000), and MgO's barriers on GaN are 2.3 eV for holes and 0.1 for electrons, against a measured 1.2 and 2.8 (Supardan and colleagues, 2019)."], "against_photoemission": "This very pair wasn't compared. In the check's La₂O₃ on GaN, the barrier for holes is 0.97 eV below one group's measured value. Nitrogen moves the valence edge, and this design may miss by another amount.", "percent_of_stacks_with_a_gap": 100.0, "channel_gap_ev": 3.154, "values": {"electron_barrier_ev": 1.051, "hole_barrier_ev": -0.668, "insulator_gap_ev": 3.537, "density_g_cm3": 5.622, "optical_permittivity": 4.681}, "standard_errors_of_sampling": {"electron_barrier_ev": 0.184, "hole_barrier_ev": 0.155, "insulator_gap_ev": 0.1, "density_g_cm3": 0.053, "optical_permittivity": 0.047}, "tests_of_the_structures": {"stacks": {"calculated": 10, "passed": 9, "partly_crystallised": 1}, "cells_of_the_glass": {"calculated": 6, "passed": 5, "partly_crystallised": 1}}, "definitions": "The barrier for holes is the channel's valence edge less the insulator's, and that for electrons is the insulator's conduction edge less the channel's. By our own rule, the glass's valence edge passes over one filled level for every 20 anions, which in oxides usually puts it 0.2 to 0.7 eV under the highest, and with nitrogen can put it further. Its conduction edge passes over up to as many empty levels that are spread over fewer than ten atoms.", "run_times": ["r²SCAN and HSE06 on the channel's crystal in our DFT code (4 atoms): 11 s on 16 vCPUs (Intel Xeon).", "melt, quench and vibrations of the glass with PET-MAD, 6 runs (95 atoms): 1,102 to 1,860 s each on 4 vCPUs (AMD EPYC, Intel Xeon).", "r²SCAN relaxation of the glass in our DFT code, 6 runs (95 atoms): 189 to 682 s each on 16 vCPUs (AMD EPYC, Intel Xeon).", "levels of the glass in our DFT code, once with HSE06 and twice with dielectric-dependent PBE0, 6 runs (95 atoms): 305 to 1,745 s each on 16 vCPUs (AMD EPYC, Intel Xeon).", "melt and quench of the insulator on the channel with PET-MAD, 10 runs (273 atoms): 618 to 2,883 s each on 16 vCPUs (AMD EPYC, Intel Xeon).", "r²SCAN relaxation of the stack in our DFT code, 10 runs (363 atoms): 560 to 1,389 s each on 16 vCPUs (AMD EPYC, Intel Xeon)."]}